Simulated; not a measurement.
{"formula": "Fe7Sb10O18Br8", "space_group": "P-1", "property": "refractive index and optical absorption", "method": {"name": "r²SCAN+U+rVV10 by independent particles, moved to HSE06's gap, without excitons, local fields, phonons or spin–orbit coupling", "program": "dft", "known_error": "We have no test on magnets, and in our tests on 54 other crystals with direct gaps over 1.2 eV, it missed the refractive index measured below the gap by 3% on average."}, "notes": ["In a magnet one shift for all transitions is crude, and those within an ion's own shell, which colour many such crystals, are missing. Local fields would lower the index and the absorption most for light polarised perpendicular to its layers. In our tests on four layered semiconductors, that index less the one within the layers was 0.2 to 0.6 too high, so a large birefringence may be half the real one, and a small one many times too small or of the wrong sign. If p, d or f levels of Sb form a band edge, spin–orbit coupling mixes them, which can brighten a weak or forbidden transition, though not one that parity forbids, and can shrink the spread between polarisations.", "The onsets share the error of HSE06's gap. In our tests on 44 magnetic insulators of 3d metals, HSE06 missed the measured gap, mostly an edge of absorption, by 0.7 eV on average, and was usually too wide.", "Coordinates of k are in the reciprocal axes of the conventional cell.", "The remaining notes are on the crystal's structure and ground state.", "In our tests on oxides, the gap in r²SCAN with a U missed measured ones by 0.5 eV on average, and was about as often too wide as too narrow.", "r²SCAN+U+rVV10 can choose the wrong magnetic order, or give one to a crystal that really has none."], "caution": "Some of these results are doubtful; see the notes after them.", "values": {"refractive_index_at_long_wavelengths": 2.14, "electronic_permittivity": 4.58, "refractive_index_at_589_nm": 2.23, "refractive_index_at_589_nm_by_polarisation": {"at 26° from c": 2.16, "at 56° from b": 2.23, "at 38° from b": 2.3}, "birefringence_at_long_wavelengths": 0.108, "birefringence_at_589_nm": 0.137, "abbe_number": null, "onset_of_direct_absorption_at_1_per_μm_eV": 3.37, "onset_above_band_gap_eV": 0.7, "onset_of_direct_absorption_at_10_per_μm_eV": 4.09, "direct_absorption_at_589_nm_per_μm": 0, "efficiency_of_an_ideal_solar_cell_0.5_μm_thick_by_direct_absorption_percent": 3.7}, "structure": {"cell": {"a": 9.975, "b": 9.978, "c": 10.125, "alpha": 72.12, "beta": 64.1, "gamma": 64.5}, "sites": [["Fe", "1a", 0, 0, 0], ["Fe", "2i", 0.0194, 0.6391, 0.8676], ["Fe", "2i", 0.3403, 0.4691, 0.591], ["Fe", "2i", 0.3539, 0.7331, 0.7002], ["Sb", "2i", 0.0197, 0.328, 0.7671], ["Sb", "2i", 0.3119, 0.792, 0.3458], ["Sb", "2i", 0.3232, 0.4282, 0.9693], ["Sb", "2i", 0.33, 0.1354, 0.8687], ["Sb", "2i", 0.3327, 0.0875, 0.4798], ["O", "2i", 0.0645, 0.5476, 0.0761], ["O", "2i", 0.0985, 0.1491, 0.9064], ["O", "2i", 0.2156, 0.2763, 0.0207], ["O", "2i", 0.2555, 0.3004, 0.7071], ["O", "2i", 0.2608, 0.5607, 0.7954], ["O", "2i", 0.3746, 0.9567, 0.3477], ["O", "2i", 0.4051, 0.6555, 0.4963], ["O", "2i", 0.4382, 0.9123, 0.6116], ["O", "2i", 0.478, 0.2658, 0.816], ["Br", "2i", 0.02, 0.6461, 0.6069], ["Br", "2i", 0.0669, 0.9368, 0.7163], ["Br", "2i", 0.2808, 0.7774, 0.9884], ["Br", "2i", 0.3581, 0.4454, 0.3172]], "relaxed_in": "r²SCAN+U+rVV10 (U = 2.5 eV on Fe)", "starting_structure": "a measured one from the Crystallography Open Database"}, "ground_state": {"method": "r²SCAN+U+rVV10", "program": "dft", "energy_above_hull_meV_per_atom": 0, "magnetic_order": "ferrimagnetic", "kind_of_order_is_decided_in_this_method": false}, "notes_on_the_results": {"notes": ["Every transition is moved up by 0.42 eV, which makes the least direct gap 2.66 eV, as in HSE06. That is also its band gap.", "The transition across r²SCAN+U+rVV10's least direct gap, at the zone-boundary point k = (0, 0.5, 0.5), is weak: its Kane energy 2|p|²/m is 0.03 eV, as a mean over polarisations. That is summed over the 2 transitions within about 0.03 eV of the lowest. The first transition at that point whose mean Kane energy is 1 eV or more lies 1.28 eV higher.", "Direct absorption that is under 1 per μm, but can still matter in a thick piece, begins at the least direct gap of 2.66 eV.", "Some polarisation reaches 1 per μm at 2.92 eV, but from 3.04 to 3.26 eV none does, and only at 3.52 eV do they all. The first polarisation lies at 41° from c and the last nearly perpendicular to the bc plane, 49° apart. In between, the strongest absorption falls back to 0.40 per μm, at 3.17 eV.", "Up to 10 eV, the mean ε₂, smoothed by 0.1 eV, has a peak of 5.7 at 6.0 eV.", "The mean index rises by 0.0777 from 656 to 486 nm, for an Abbe number of 15.9, which doesn't count, since the crystal absorbs at or near those wavelengths.", "Sunlight (AM1.5G) offers 4.4 mA/cm² above the band gap of 2.66 eV, of which a film 500 nm thick on a mirror, with no reflection at its front, absorbs 1.7. With only the radiative loss of a perfect absorber with that gap, a film's efficiency would be 3.7%.", "A weaker band lies below the main absorption, and the onset at 1 per μm may be either's.", "The remaining notes are on the crystal's structure and ground state.", "The magnetic order is undecided, since the lowest states are too close to rank with confidence."]}, "run_times": {"this_property": ["HSE06 single point with band energies, 2 runs (43 atoms, 12 k-points, bands at 6 k-points, spin-polarised): 91 s to 1.8 min each on 32 vCPUs (AMD EPYC).", "PBEsol+U single point (43 atoms, 8 k-points, spin-polarised): 4 s on one H100 GPU.", "PBEsol+U single point (43 atoms, 8 k-points, spin-polarised): 37 s on 4 vCPUs (Intel Xeon 6975P-C).", "PBEsol+U search for the lowest filling of the orbitals (43 atoms, 8 k-points, spin-polarised, light settings): 1.9 min on 16 vCPUs (AMD EPYC).", "r²SCAN+U+rVV10 single point with independent-particle optics (43 atoms, 4×4×4 k-mesh, 412 bands, k·p interpolation between the k-points, spin-polarised): 7.8 min on 16 vCPUs (AMD EPYC).", "r²SCAN+U+rVV10 single point with independent-particle optics (43 atoms, 4×4×4 k-mesh, 1 k-point for the optics, 102 empty bands, spin-polarised): 17 min on 16 vCPUs (AMD EPYC).", "Together these used 8.8 vCPU-hours and 4 s of an H100."]}}